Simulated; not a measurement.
{"formula": "NbPOCl8", "space_group": "Pnma", "property": "electric field gradients and quadrupole couplings", "method": {"name": "r²SCAN+rVV10", "program": "dft", "known_error": "In our tests on 74 crystals, 83 quadrupole couplings of various elements lay typically 10% from the measured ones, and within 25% four times in five, though small ones can be far off."}, "notes": ["The gradients are for atoms at rest. Vzz is the tensor's principal value of largest size. A coupling is the size of eQVzz/h, for the isotope's tabulated quadrupole moment Q (Stone, IAEA, INDC(NDS)-0833, 2021). A site's number counts its element's sites in the structure's order.", "The remaining notes are on the crystal's structure and ground state.", "In a crystal of molecules, the gap in r²SCAN+rVV10 was typically 35 to 45% narrower than by G₀W₀ in our tests."], "caution": "Some of these results are doubtful; see the notes after them.", "values": {"sites": {"Nb": {"Vzz_1e21_V_per_m2": 4.59, "asymmetry": 0.99, "isotope": "93Nb", "quadrupole_coupling_size_MHz": 35.5, "highest_NQR_line_MHz": 5.41}, "P": {"Vzz_1e21_V_per_m2": -4.42, "asymmetry": 0.1}, "O": {"Vzz_1e21_V_per_m2": 9.91, "asymmetry": 0.18, "isotope": "17O", "quadrupole_coupling_size_MHz": 6.14, "highest_NQR_line_MHz": 1.83}, "Cl1": {"Vzz_1e21_V_per_m2": 6.97, "asymmetry": 0.58, "Vzz_axis": "towards a neighbouring Nb", "isotope": "35Cl", "quadrupole_coupling_size_MHz": 13.8, "highest_NQR_line_MHz": 7.26}, "Cl2": {"Vzz_1e21_V_per_m2": 6.39, "asymmetry": 0.02, "Vzz_axis": "towards a neighbouring Nb", "isotope": "35Cl", "quadrupole_coupling_size_MHz": 12.6, "highest_NQR_line_MHz": 6.31}, "Cl3": {"Vzz_1e21_V_per_m2": 8.5, "asymmetry": 0.36, "Vzz_axis": "towards a neighbouring Nb", "isotope": "35Cl", "quadrupole_coupling_size_MHz": 16.8, "highest_NQR_line_MHz": 8.58}, "Cl4": {"Vzz_1e21_V_per_m2": 30.7, "asymmetry": 0.05, "Vzz_axis": "towards a neighbouring P", "isotope": "35Cl", "quadrupole_coupling_size_MHz": 60.5, "highest_NQR_line_MHz": 30.3}, "Cl5": {"Vzz_1e21_V_per_m2": 30.5, "asymmetry": 0.02, "Vzz_axis": "towards a neighbouring P", "isotope": "35Cl", "quadrupole_coupling_size_MHz": 60.3, "highest_NQR_line_MHz": 30.1}, "Cl6": {"Vzz_1e21_V_per_m2": 7.37, "asymmetry": 0.18, "Vzz_axis": "along b (towards a neighbouring Nb)", "isotope": "35Cl", "quadrupole_coupling_size_MHz": 14.6, "highest_NQR_line_MHz": 7.32}}}, "structure": {"cell": {"a": 16.064, "b": 8.018, "c": 8.75}, "sites": [["Nb", "4c", 0.1447, 0.25, 0.0899], ["P", "4c", 0.0758, 0.25, 0.7114], ["O", "4c", 0.0714, 0.25, 0.8807], ["Cl", "4c", 0.019, 0.25, 0.2227], ["Cl", "4c", 0.228, 0.25, 0.3005], ["Cl", "4c", 0.2619, 0.25, 0.9216], ["Cl", "4c", 0.4629, 0.25, 0.8753], ["Cl", "8d", 0.1339, 0.0536, 0.628], ["Cl", "8d", 0.1365, 0.5382, 0.0619]], "relaxed_in": "r²SCAN+rVV10", "starting_structure": "a calculated one from the Materials Project"}, "ground_state": {"method": "r²SCAN+rVV10", "program": "dft", "energy_above_hull_meV_per_atom": 0, "magnetic_order": "none"}, "notes_on_the_results": {"notes": ["By Löwdin's projections, Cl3's p orbital along the axis of Vzz holds 1.71 electrons, and the two across it 1.85 each on average; Cl4's p orbital along the axis of Vzz holds 1.38 electrons, and the two across it 1.90 each on average; Cl5's p orbital along the axis of Vzz holds 1.38 electrons, and the two across it 1.90 each on average. These counts move charge from anions to cations, so they compare only between sites with like neighbours, and to about 0.03 electron. In our tests such counts followed large changes of a gradient, but not always those of about 10%.", "Where the asymmetry is near 1, Vzz's sign and axis say little."]}, "run_times": {"this_property": ["r²SCAN+rVV10 single point with electric field gradients (44 atoms, 48 k-points): 29 s on 16 vCPUs (Intel Xeon).", "r²SCAN+rVV10 single point (44 atoms, 48 k-points): 58 s on 16 vCPUs (Intel Xeon).", "Together these used 23 vCPU-minutes."]}}